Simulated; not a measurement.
{"formula": "ScSiTe3", "space_group": "P-31m", "property": "point defect", "of": {"defect": "Br on Te's site"}, "method": {"name": "r²SCAN+rVV10 supercell at one k-point, searched from several starting structures in PBEsol, corrected for its size, and set against HSE06's band edges", "program": "VASP 6.6.1, with our DFT code for the band edges and the permittivity, and pydefect 0.10.1 for the correction", "known_error": "Twenty donors' levels were 0.15 eV from measured ones on average, but the seven deeper than 0.1 eV were 0.4 off and the worst 1.4; formation energies were 0.5 eV off for Schottky and Frenkel pairs, nearly all in halides, and a like calculation of neutral oxygen vacancies was 0.8 eV off."}, "notes": ["Charges from +1 to −1 were calculated, in a supercell of 50 atoms whose images lie 10.0 Å apart. There, at one mean-value k-point, away from Γ, VASP relaxed eleven defect structures with PBEsol, and then, with r²SCAN+rVV10, the best at each charge that the defect held. A relaxation stops, often at its first step in the second functional, once it is predicted to gain under 4 meV more in the first or 8 meV in the second, and that gain is counted. One that runs out of steps may have up to 50 meV left. The size correction (after Kumagai and Oba) uses a static permittivity of 7.0 to 15.7 by axis.", "Br₂ is taken as no richer than at 1000 K and 1 bar, and all else is at 0 K.", "Only the nearest neighbours are listed, so longer bonds may be left out.", "The remaining notes are on the crystal's structure and ground state.", "Without spin–orbit coupling, a narrow gap in r²SCAN+rVV10 of a compound of Sb, Te, Hg or Tl can be too wide as well as too narrow.", "With spin–orbit coupling a gap in r²SCAN+rVV10 is usually too narrow, so it needn't be nearer the real one than the gap without."], "structure": {"cell": {"a": 7.023, "c": 7.161}, "sites": [["Sc", "2c", "1/3", "2/3", 0], ["Si", "2e", 0, 0, 0.1596], ["Te", "6k", 0.3433, 0, 0.2591]], "relaxed_in": "r²SCAN+rVV10", "starting_structure": "a guess, made by putting other elements into another crystal's structure, and relaxing or resizing it with learned potentials"}, "values": {"host_band_gap_eV": 1.24, "stable_charges": [1, -1], "transition_levels": [{"charges": "+1/-1", "above_valence_band_eV": 1.02, "below_conduction_band_eV": 0.22}], "formation_energy_with_fermi_level_at_valence_band_top_eV": {"+1": 0.28, "-1": 2.33}, "formation_energy_with_fermi_level_in_mid_gap_eV": 0.9, "growth_for_these_energies": {"favours_the_defect": "most", "chemical_potentials_from_elements_at_0_K_eV": {"Br": -1.43, "Te": -0.16}, "in_equilibrium_with": ["elemental Si", "solid ScBr₃ (structure by analogy)"]}}, "ground_state": {"method": "r²SCAN+rVV10", "program": "our DFT code", "energy_above_hull_meV_per_atom": 0, "magnetic_order": "none"}, "notes_on_the_results": {"notes": ["Aligned by the mean electrostatic potential, HSE06's valence-band top lies 0.22 eV below r²SCAN+rVV10's, and its conduction-band bottom 0.20 eV above r²SCAN+rVV10's, whose gap is 0.82 eV with the supercell's settings. These values leave out spin–orbit coupling, which narrows the ground state's gap by 0.24 eV. Unless it is said below, a deep level stays put while those edges move, so its depth changes by that edge's shift.", "The level (+1/−1) takes more than one electron at once (negative U), and there the charge 0 lies 0.16 eV higher by a hydrogen-like estimate.", "At a charge of +1, it has 1 Si at 2.47 Å and 2 Sc at 2.94 Å, where Te had 1 Si at 2.51 Å and 2 Sc at 2.96 Å, and lies 0.3 Å off the site. At a charge of −1, it has 2 Sc at 2.68 Å, where Te had 1 Si at 2.51 Å and 2 Sc at 2.96 Å (of which 1 Si is now 3.79 Å away), and lies 0.4 Å off the site, and one Si atom has moved 1.3 Å away from the defect's site.", "At a charge of −1 the extra electrons spread widely from each of the search's usual starting structures that settled in PBEsol, whose conduction band lies too low. So four distorted starting structures were relaxed again at a k-point where that band lies 0.07 eV higher. The lowest structure that kept those electrons localised was relaxed in r²SCAN+rVV10 at the usual k-point, and kept them there too."]}, "run_times": {"this_property": ["Our DFT code, r²SCAN single point, 2 runs (10 atoms): 10 s (150 k-points) and 14 s (4×4×4 k-mesh) on 4 vCPUs.", "Our DFT code, r²SCAN single point with band energies (10 atoms, 81 k-points, bands at 66 k-points): 8 s on 16 vCPUs (AMD EPYC).", "Our DFT code, r²SCAN single point with band energies, 4 runs (10 atoms): from 11 s (4×4×4 k-mesh, bands at 4 k-points) to 22 s (81 k-points, bands at 35 k-points) on 4 vCPUs, summing to 62 s.", "Our DFT code, HSE06 single point with band energies (10 atoms, 4×4×4 k-mesh, bands at 4 k-points): 1.7 min on 16 vCPUs (AMD EPYC).", "Our DFT code, r²SCAN DFPT Γ-point phonons, permittivity and Born charges with their ground state (10 atoms, 81 k-points, further k-points of its own for the field's response): 59 s on 16 vCPUs (AMD EPYC).", "pydefect, finite-size charge corrections, 11 runs: 2 to 3 s each on 4 vCPUs (AMD EPYC), summing to 27 s.", "Its runs, timed or not, include those on the perfect crystal, and any on an element, but not those behind its hull of competing phases."]}}